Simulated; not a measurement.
{"formula": "Pa3Sb4", "space_group": "I-43d", "property": "surface energy and work function", "of": {"face": "(1 0 0)", "terminations": ["half a plane of Sb, with Pa at 0.42 Å beneath it as cut", "half a plane of Sb, with 2 Pa at 0.73 Å beneath it as cut"]}, "method": {"name": "r²SCAN+rVV10 on a slab", "program": "dft", "known_error": "In our r²SCAN tests on four faces of Fe and Ni, work functions were 0.25 to 1.0 eV too low, and Fe's mean surface energy matched measurement; other magnets' are untested."}, "notes": ["The slab was started in the crystal's magnetic order, and no other was tried at the face.", "Its f electrons can settle in other orbitals than the crystal's, which isn't checked directly. In our tests that moved a metal's surface energy by about 0.1 J/m², and made an oxide's far too high.", "The surface stress is rough: in our test on one face of a metal, it went from 0.8 to 1.9 N/m with the mesh and the thickness.", "The moments are sizes, for each element's outermost atoms, however deep those lie. Each is within a sphere whose radius is about 0.4 of its atom's shortest bond, so a change in that bond at the face changes the value by that alone.", "The cut leaves half of one plane on each side, and a face that ends in a whole plane can have very different values.", "The cut breaks 19.1 Pa–Sb (3.13 to 3.21 Å) bonds per nm², for the two new faces together.", "The slab's two sides differ, so its energy and stress are their means, and any pair of numbers is in the order of the terminations.", "The slab is bare and stoichiometric. A learned potential (PET-OMat) chose its cut and starting positions, from which r²SCAN+rVV10 relaxed it, with its middle held. A reconstruction may have been missed, and no other thickness was tried.", "The values leave out spin–orbit coupling.", "The remaining notes are on the crystal's structure and ground state.", "Few compounds of Pa have been made, so a missing competing phase is likelier than usual.", "A partly filled 5f shell has several states in r²SCAN, and a calculation can end in one that is up to 0.1 eV per atom above the lowest, with another gap and another ranking of the magnetic orders. In our tests, r²SCAN's volumes for metals with moments on uranium, plutonium or americium ran from 6% too small to 15% too large.", "The ground state's moments on protactinium are the spins alone, without the orbital moments that spin–orbit coupling brings. The real moments on protactinium, and their order, may be quite different, and in many such metals they vanish.", "DFT can miss strong correlation in the 5f bands of protactinium, so the real states at the Fermi level may be quite different.", "r²SCAN+rVV10 can give a metal moments that are too large, or that the real one lacks, and can choose the wrong order."], "caution": "Some of these results are doubtful; see the notes after them.", "structure": {"cell": {"a": 9.157}, "sites": [["Pa", "12a", 0.375, 0, 0.25], ["Sb", "16c", 0.0793, 0.0793, 0.0793]], "relaxed_in": "r²SCAN+rVV10", "starting_structure": "a calculated one from the Materials Project", "slab": {"atoms": 42, "thickness_A": 13.7, "surface_cell": {"a": 9.16, "b": 9.16, "gamma": 90.0}}}, "values": {"mean_surface_energy_J_per_m2": 1.14, "work_function_eV": [4.12, 3.85], "mean_tensile_surface_stress_averaged_over_directions_N_per_m": 0.3, "outer_atoms_move_out_from_slab_middle_A": [{"Sb": -0.06}, {"Sb": -0.54}], "moment_within_spheres_of_topmost_atoms_μB": [{"Pa": 0.73}, {"Pa": 0.95}], "their_moment_within_spheres_in_the_crystal_μB": [{"Pa": 0.85}, {"Pa": 0.85}]}, "ground_state": {"method": "r²SCAN+rVV10", "program": "dft", "energy_above_hull_meV_per_atom": 0, "magnetic_order": "ferromagnetic"}, "notes_on_the_results": {"notes": ["Relaxing forms new Pa–Sb bonds of 3.42 Å in place of severed ones.", "It moves Sb atoms by up to 1.8 Å, so the values are of a face that has rearranged, and may no longer end as it was cut.", "Another cut of this face gives 1.21 J/m², as the mean of its two sides.", "Another cut of this face gives 1.21 J/m².", "The remaining notes are on the crystal's structure and ground state.", "Spin–orbit coupling takes the ground state's density of states at the Fermi level from 1.41 to 1.78 per eV per atom. So large a change may come from a sharp peak, and is then unreliable."]}, "run_times": {"this_property": ["The learned potential PET-OMat, first guess at the structure, which DFT may not use (14 atoms): 8 s on 4 vCPUs (AMD EPYC).", "The learned potential PET-OMat, screening and relaxations of candidate slabs, 4 runs: from 34 s (at most 96 atoms, 1 face) to 1.7 min (at most 96 atoms, 7 faces) on 16 vCPUs, summing to 4.7 min.", "r²SCAN+rVV10 relaxation in a fixed cell, 5 runs (spin-polarised, cell with vacuum): from 4.3 min (28 atoms, 25 k-points, 7 steps) to 9.0 min (42 atoms, 15 k-points, 6 steps) on 16 vCPUs, summing to 31 min.", "r²SCAN+rVV10 relaxation in a fixed cell, 2 runs (spin-polarised, cell with vacuum): 10 min (84 atoms, 8 k-points, 8 steps) and 21 min (56 atoms, 15 k-points, 10 steps) on 32 vCPUs.", "r²SCAN+rVV10 relaxation in a fixed cell (42 atoms, 16 k-points, spin-polarised, cell with vacuum, 6 steps): 27 s on one H100 GPU.", "r²SCAN+rVV10 single point, 3 runs (spin-polarised): from 16 s (14 atoms, 540 k-points) to 23 s (42 atoms, 35 k-points, cell with vacuum) on one H100 GPU, summing to 55 s.", "r²SCAN+rVV10 single point, 8 runs (spin-polarised): from 3.6 min (28 atoms, 49 k-points, cell with vacuum) to 14 min (42 atoms, 36 k-points, cell with vacuum) on 16 vCPUs, summing to 64 min.", "r²SCAN+rVV10 single point, 2 runs (spin-polarised, cell with vacuum): 6.4 min (84 atoms, 18 k-points) and 12 min (56 atoms, 28 k-points) on 32 vCPUs (Intel Xeon).", "Together these used 53 vCPU-hours and 82 s of an H100.", "These runs were for 8 cuts of its faces together."]}}